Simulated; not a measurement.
{"series": "Ions by the loss of O from WO2Fₙ, in the gas", "what_changes": "the number of F ligands, n", "about": "These values are gathered from the members' own records, and the series may have further members that aren't given here. A pair of members is compared in the methods that have both. The methods disagree on it if two put it in opposite orders, each by more than any stated margin, and it's otherwise too close to tell if one is within that margin. Signs are counted likewise. A percentage is null where the mean size is within the margin. Agreement between methods doesn't show that they're right.", "quantities": [{"quantity": "the threshold at 0 K of dissociative attachment, with the electron on what is lost, in eV", "methods_and_checks": ["A threshold is the least energy that an electron has to bring for the parts at rest, with no barrier or resonance calculated, and a negative one means that the step gives out energy. Single points in PySCF, in a triple-zeta basis with diffuse functions (quadruple zeta for CCSD(T)), on ωB97X-D3(BJ) structures, with a shared spin–orbit shift and, unless the value is vertical, zero-point energy. A member may never have been made. Each ion has the lowest form that any start reached. Other isomers weren't searched for, and may lie lower. Thresholds of attachment aren't checked against measurements."], "members": [{"member": "e⁻ + WO2 → WO + O⁻", "note": "The methods disagree on the spin of WO: the singlet is lower in r²SCAN-D4, by up to 0.03 eV. The relaxed WO is taken as the triplet in every method. In ωB97M-V, WO2 is a mixture of spins (⟨S²⟩ is 0.44, against 0.00 for a pure singlet), and no energy is corrected for that.", "ωB97M-V": 5.09, "PBE0-D3(BJ)": 5.38, "r²SCAN-D4": 5.84, "B2GP-PLYP-D3(BJ)": 5.51, "CCSD(T)": 5.32}, {"member": "e⁻ + WO2F → WOF + O⁻", "ωB97M-V": 5.56, "PBE0-D3(BJ)": 5.6, "r²SCAN-D4": 5.87, "B2GP-PLYP-D3(BJ)": 5.95, "CCSD(T)": 5.74}, {"member": "e⁻ + WO2F2 → WOF2 + O⁻", "ωB97M-V": 5.38, "PBE0-D3(BJ)": 5.68, "r²SCAN-D4": 5.95, "B2GP-PLYP-D3(BJ)": 5.85, "CCSD(T)": 5.64}], "agreement": {"margin": 0.05, "all methods": {"on_each_member's_sign": {"agree": 3, "disagree": 0}, "on_each_pair's_order": {"agree": 1, "disagree": 1, "too_close_to_tell": 1}}, "PBE0-D3(BJ) against ωB97M-V": {"on_each_member's_sign": {"agree": 3, "disagree": 0}, "on_each_pair's_order": {"agree": 2, "disagree": 1}, "mean_difference": 0.21, "mean_absolute_difference_as_percent_of_the_mean_size": 3.9, "mean_absolute_difference_in_changes_between_members_as_percent_of_their_mean_size": 55.3}, "r²SCAN-D4 against ωB97M-V": {"on_each_member's_sign": {"agree": 3, "disagree": 0}, "on_each_pair's_order": {"agree": 1, "disagree": 1, "too_close_to_tell": 1}, "mean_difference": 0.543, "mean_absolute_difference_as_percent_of_the_mean_size": 10.2, "mean_absolute_difference_in_changes_between_members_as_percent_of_their_mean_size": 93.6}, "B2GP-PLYP-D3(BJ) against ωB97M-V": {"on_each_member's_sign": {"agree": 3, "disagree": 0}, "on_each_pair's_order": {"agree": 3, "disagree": 0}, "mean_difference": 0.427, "mean_absolute_difference_as_percent_of_the_mean_size": 8.0, "mean_absolute_difference_in_changes_between_members_as_percent_of_their_mean_size": 17.0}, "CCSD(T) against ωB97M-V": {"on_each_member's_sign": {"agree": 3, "disagree": 0}, "on_each_pair's_order": {"agree": 3, "disagree": 0}, "mean_difference": 0.223, "mean_absolute_difference_as_percent_of_the_mean_size": 4.2, "mean_absolute_difference_in_changes_between_members_as_percent_of_their_mean_size": 17.0}}}, {"quantity": "the threshold at 0 K of dissociative ionisation, in eV", "methods_and_checks": ["A threshold is the least energy that an electron has to bring for the parts at rest, with no barrier or resonance calculated, and a negative one means that the step gives out energy. Single points in PySCF, in a triple-zeta basis with diffuse functions (quadruple zeta for CCSD(T)), on ωB97X-D3(BJ) structures, with a shared spin–orbit shift and, unless the value is vertical, zero-point energy. A member may never have been made. Each ion has the lowest form that any start reached. Other isomers weren't searched for, and may lie lower. The check that follows covers only the members that are marked as within it. On 16 measured thresholds of dissociative ionisation (of halomethanes, three hydrides and three carbonyls), ωB97M-V is off by a mean of 0.25 eV (2.1%), which passes the limit of 3% that was set beforehand, as do its trends."], "members": [{"member": "e⁻ + WO2 → WO⁺ + O + 2 e⁻", "note": "CCSD(T) is unsure, since its triples move it by 0.71 eV for this value. In ωB97M-V, WO2 is a mixture of spins (⟨S²⟩ is 0.44, against 0.00 for a pure singlet), and no energy is corrected for that.", "ωB97M-V": 14.63, "PBE0-D3(BJ)": 14.49, "r²SCAN-D4": 14.91, "B2GP-PLYP-D3(BJ)": 14.77, "CCSD(T)": 14.68}, {"member": "e⁻ + WO2F → WOF⁺ + O + 2 e⁻", "ωB97M-V": 15.82, "PBE0-D3(BJ)": 15.79, "r²SCAN-D4": 16.1, "B2GP-PLYP-D3(BJ)": 16.0, "CCSD(T)": 15.94}, {"member": "e⁻ + WO2F2 → WOF2⁺ + O + 2 e⁻", "ωB97M-V": 16.17, "PBE0-D3(BJ)": 16.17, "r²SCAN-D4": 16.42, "B2GP-PLYP-D3(BJ)": 16.4, "CCSD(T)": 16.3}], "agreement": {"margin": 0.05, "all methods": {"on_each_member's_sign": {"agree": 3, "disagree": 0}, "on_each_pair's_order": {"agree": 3, "disagree": 0}}, "PBE0-D3(BJ) against ωB97M-V": {"on_each_member's_sign": {"agree": 3, "disagree": 0}, "on_each_pair's_order": {"agree": 3, "disagree": 0}, "mean_difference": -0.0567, "mean_absolute_difference_as_percent_of_the_mean_size": 0.4, "mean_absolute_difference_in_changes_between_members_as_percent_of_their_mean_size": 9.1}, "r²SCAN-D4 against ωB97M-V": {"on_each_member's_sign": {"agree": 3, "disagree": 0}, "on_each_pair's_order": {"agree": 3, "disagree": 0}, "mean_difference": 0.27, "mean_absolute_difference_as_percent_of_the_mean_size": 1.7, "mean_absolute_difference_in_changes_between_members_as_percent_of_their_mean_size": 1.9}, "B2GP-PLYP-D3(BJ) against ωB97M-V": {"on_each_member's_sign": {"agree": 3, "disagree": 0}, "on_each_pair's_order": {"agree": 3, "disagree": 0}, "mean_difference": 0.183, "mean_absolute_difference_as_percent_of_the_mean_size": 1.2, "mean_absolute_difference_in_changes_between_members_as_percent_of_their_mean_size": 5.8}, "CCSD(T) against ωB97M-V": {"on_each_member's_sign": {"agree": 3, "disagree": 0}, "on_each_pair's_order": {"agree": 3, "disagree": 0}, "mean_difference": 0.1, "mean_absolute_difference_as_percent_of_the_mean_size": 0.6, "mean_absolute_difference_in_changes_between_members_as_percent_of_their_mean_size": 5.2}}}, {"quantity": "the threshold at 0 K of dissociative attachment, with the electron on what remains, in eV", "methods_and_checks": ["A threshold is the least energy that an electron has to bring for the parts at rest, with no barrier or resonance calculated, and a negative one means that the step gives out energy. Single points in PySCF, in a triple-zeta basis with diffuse functions (quadruple zeta for CCSD(T)), on ωB97X-D3(BJ) structures, with a shared spin–orbit shift and, unless the value is vertical, zero-point energy. A member may never have been made. Each ion has the lowest form that any start reached. Other isomers weren't searched for, and may lie lower. Thresholds of attachment aren't checked against measurements."], "members": [{"member": "e⁻ + WO2 → WO⁻ + O", "note": "In ωB97M-V, WO2 is a mixture of spins (⟨S²⟩ is 0.44, against 0.00 for a pure singlet), and no energy is corrected for that.", "ωB97M-V": 5.57, "PBE0-D3(BJ)": 5.7, "r²SCAN-D4": 6.16, "B2GP-PLYP-D3(BJ)": 6.05, "CCSD(T)": 5.78}, {"member": "e⁻ + WO2F → WOF⁻ + O", "note": "The methods disagree on the spin of WOF⁻: the singlet is lower in r²SCAN-D4, by up to 0.08 eV. The relaxed WOF⁻ is taken as the triplet in every method.", "ωB97M-V": 5.11, "PBE0-D3(BJ)": 5.36, "r²SCAN-D4": 5.92, "B2GP-PLYP-D3(BJ)": 5.52, "CCSD(T)": 5.29}, {"member": "e⁻ + WO2F2 → WOF2⁻ + O", "ωB97M-V": 5.34, "PBE0-D3(BJ)": 5.52, "r²SCAN-D4": 5.95, "B2GP-PLYP-D3(BJ)": 5.75, "CCSD(T)": 5.51}], "agreement": {"margin": 0.05, "all methods": {"on_each_member's_sign": {"agree": 3, "disagree": 0}, "on_each_pair's_order": {"agree": 2, "disagree": 0, "too_close_to_tell": 1}}, "PBE0-D3(BJ) against ωB97M-V": {"on_each_member's_sign": {"agree": 3, "disagree": 0}, "on_each_pair's_order": {"agree": 3, "disagree": 0}, "mean_difference": 0.187, "mean_absolute_difference_as_percent_of_the_mean_size": 3.5, "mean_absolute_difference_in_changes_between_members_as_percent_of_their_mean_size": 26.1}, "r²SCAN-D4 against ωB97M-V": {"on_each_member's_sign": {"agree": 3, "disagree": 0}, "on_each_pair's_order": {"agree": 2, "disagree": 0, "too_close_to_tell": 1}, "mean_difference": 0.67, "mean_absolute_difference_as_percent_of_the_mean_size": 12.5, "mean_absolute_difference_in_changes_between_members_as_percent_of_their_mean_size": 47.8}, "B2GP-PLYP-D3(BJ) against ωB97M-V": {"on_each_member's_sign": {"agree": 3, "disagree": 0}, "on_each_pair's_order": {"agree": 3, "disagree": 0}, "mean_difference": 0.433, "mean_absolute_difference_as_percent_of_the_mean_size": 8.1, "mean_absolute_difference_in_changes_between_members_as_percent_of_their_mean_size": 15.2}, "CCSD(T) against ωB97M-V": {"on_each_member's_sign": {"agree": 3, "disagree": 0}, "on_each_pair's_order": {"agree": 3, "disagree": 0}, "mean_difference": 0.187, "mean_absolute_difference_as_percent_of_the_mean_size": 3.5, "mean_absolute_difference_in_changes_between_members_as_percent_of_their_mean_size": 8.7}}}]}